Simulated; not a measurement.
{"formula": "Mn5O8", "space_group": "C2/m", "property": "relaxed structure and formation energy", "method": {"name": "r²SCAN+U (U = 1.7 eV on Mn)", "program": "dft", "known_error": "On oxides and halides with a U in our tests, it missed measured formation enthalpies by 0.03 eV per atom and volumes by 1% on average. Its competing phases and elements may have used any of our builds. Put on one zero, their energies agreed within 0.13 meV per atom in nine of ten, but about one magnetic run in fifty ended in another state."}, "notes": ["The hull is built from a list of measured and predicted phases of these elements, in the same method. Most of those were relaxed by a learned potential and then loosely by DFT, which in a few left the potential's cell as it was.", "The energies of the metals with a U, and of O₂, F₂ and Cl₂, each have a shift that is fitted to measured formation enthalpies.", "A label such as Mn1 counts that element's sites, in the structure's order.", "The formation energy is relative to Mn's fitted energy and O₂'s fitted energy.", "Its gap is called direct or indirect in the zone of the magnetic cell, which is twice as large as the crystal's primitive cell and folds its bands.", "In our tests on oxides, the gap in r²SCAN with a U missed measured ones by 0.5 eV on average, and was about as often too wide as too narrow.", "r²SCAN+U can choose the wrong magnetic order, or give one to a crystal that really has none."], "caution": "Some of these results are doubtful; see the notes after them.", "structure": {"cell": {"a": 10.358, "b": 5.731, "c": 4.876, "beta": 109.28}, "sites": [["Mn", "2a", 0, 0, 0], ["Mn", "4h", 0, 0.2595, 0.5], ["Mn", "4i", 0.2809, 0, 0.8439], ["O", "4i", 0.1026, 0, 0.4073], ["O", "4i", 0.3944, 0, 0.5643], ["O", "8j", 0.1097, 0.2252, 0.8942]], "relaxed_in": "r²SCAN+U (U = 1.7 eV on Mn)", "before_relaxation": {"source": "a measured one from the Crystallography Open Database", "space_group": "C2/m", "cell": {"a": 10.347, "b": 5.724, "c": 4.852, "beta": 109.41}, "sites": [["Mn", "2a", 0, 0, 0], ["Mn", "4h", 0, 0.262, 0.5], ["Mn", "4i", 0.27, 0, 0.838], ["O", "4i", 0.093, 0, 0.405], ["O", "4i", 0.389, 0, 0.575], ["O", "8j", 0.098, 0.234, 0.894]]}}, "values": {"formation_energy_eV_per_atom": -1.976, "energy_above_hull_meV_per_atom": 0, "band_gap_eV": 1.53, "gap_is_direct": true, "least_direct_gap_eV": 1.53, "density_g_per_cm3": 4.89, "volume_Å3_per_atom": 10.51, "magnetic_order": "antiferromagnetic", "kind_of_order_is_decided_in_this_method": false, "net_moment_μB_per_formula_unit": 0.0, "dimensions_of_bonding": 3, "is_polar": false, "nearest_neighbours_Å": {"Mn–O": 1.85}, "neighbours": {"Mn1": "6 O (4 at 1.90 and 2 at 1.92 Å) [MnO₆ octahedron, angles 84 to 96°]", "Mn2": "6 O (2 at 1.85, 2 at 1.89 and 2 at 1.97 Å) [MnO₆ octahedron, angles 82 to 97°]", "Mn3": "6 O at 2.07 to 2.31 Å [MnO₆ trigonal prism]", "O1": "4 Mn (1 at 1.92, 2 at 1.97 and 1 at 2.31 Å)", "O2": "3 Mn (2 at 1.85 and 1 at 2.07 Å, the nearest two 96° apart)", "O3": "4 Mn at 1.89 to 2.27 Å"}, "shortest_distances_of_other_pairs_Å": {"Mn–Mn": 2.76}, "lowest_mixture_of_other_formulas": [{"formula": "Mn2O3", "space_group": "Pbca", "share_of_atoms": 0.769, "formation_energy_eV_per_atom": -2.018, "structure_is_from": "the Materials Project"}, {"formula": "MnO2", "space_group": "P4_2/mnm", "share_of_atoms": 0.231, "formation_energy_eV_per_atom": -1.836, "structure_is_from": "the Materials Project"}], "energy_above_that_mixture_meV_per_atom": 0}, "measured": ["Measured at an unlisted temperature: a = 10.347 Å, b = 5.724 Å, c = 4.852 Å and β = 109.41° (Oswald and Wampetich, Helvetica Chimica Acta, 1967; COD 1514100). The relaxed volume is 0.8% larger. In the measured cell, the relaxed fractional coordinates put every atom within 0.14 Å of its measured place.", "The measured magnetic order is antiferromagnetic, in an A-type pattern, at 9 K, by neutron diffraction, on a powder (Ashwin Kishore et al., Physical Chemistry Chemical Physics, 2016).", "The measured ordered moment of its Mn atoms is 3.8 ± 0.2 μB, the largest of three sites, at 9 K, by neutron diffraction, on a powder (Ashwin Kishore et al., Physical Chemistry Chemical Physics, 2016).", "The measured Néel temperature is about 136 K (quoted by Kishore et al., arXiv:1606.06603, 2016).", "The measured direction of the moments is perpendicular to the 5.7 Å axis, at 9 K, by neutron diffraction, on a powder (Ashwin Kishore et al., Physical Chemistry Chemical Physics, 2016).", "A real order can be non-collinear, or repeat over a longer distance than any of the few arrangements that are calculated.", "An ordered moment that is measured by neutrons includes the orbital part, and in an antiferromagnet is lowered by zero-point fluctuations of the spins, while a calculated one is the spin within a sphere.", "Measured: density 4.85 g/cm³ (monoclinic, 293 K).", "Measured: volume 10.42 Å³/atom (diffraction)."], "notes_on_the_results": {"notes": ["DFT reaches this structure both by itself and after a learned potential has taken the relaxation's first steps. No distortion of lower symmetry was looked for, except any that an order of spins or orbitals brings, so the crystal may be unstable against one.", "The lowest orders lie so close that the rougher and the final runs rank them differently, so the kind of order isn't decided.", "Through its 6 O, Mn1 shares edges with 6 Mn, and corners with 6 Mn (Mn–O–Mn 126 to 163°). Through its 6 O, Mn2 shares edges with 6 Mn, and corners with 4 Mn (Mn–O–Mn 124 to 127°). Through its 6 O, Mn3 shares edges with 5 Mn, and corners with 7 Mn (Mn–O–Mn 124 to 163°).", "Learned potentials relaxed some other structures of this formula and put them higher, and DFT didn't calculate them. The nearest are in space groups R-3m and F-43m, and are estimated to lie about 95 and 105 meV per atom higher.", "The relaxed crystal is itself among the listed phases, one from the Materials Project, and the Materials Project or the COD lists a sample in its space group.", "Occupations of the d shells' natural orbitals, out of 1 for each spin, with U = 1.7 eV on Mn: Mn1, majority 0.99 × 3, 0.51, 0.50 and minority 0.33, 0.31, 0.13, 0.11 × 2; Mn2, majority 0.99 × 3, 0.48, 0.46 and minority 0.34, 0.33, 0.16, 0.13, 0.12; Mn3, majority 0.99 × 3, 0.98, 0.97 and minority 0.08 × 2, 0.04 × 2, 0.03."]}, "run_times": {"relaxation_and_ground_state": ["r²SCAN+U single point, 13 runs (13 atoms, spin-polarised): from 10 s (72 k-points) to 24 s (135 k-points, light settings) on 4 vCPUs (AMD EPYC), summing to 3.9 min.", "r²SCAN+U single point, 24 runs (spin-polarised): from 8 s (13 atoms, 6×6×6 k-mesh, light settings) to 19 s (26 atoms, 160 k-points) on 16 vCPUs (AMD EPYC), summing to 5.1 min.", "r²SCAN+U relaxation, 5 runs (spin-polarised): from 6 s (13 atoms, 48 k-points, 5 steps) to 13 s (26 atoms, 36 k-points, 6 steps) on 16 vCPUs, summing to 50 s.", "r²SCAN+U single point with band energies, 2 runs (26 atoms, 160 k-points, spin-polarised): 29 s (bands at 61 k-points) and 35 s (bands at 103 k-points) on 16 vCPUs (AMD EPYC).", "Together these used 2.1 vCPU-hours."]}}